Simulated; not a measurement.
{"formula": "ZnSnF4", "space_group": "P-1", "property": "infrared spectrum", "method": {"name": "r²SCAN, from the harmonic vibrations at Γ and the Born charges", "program": "dft", "known_error": "In our tests of r²SCAN on 200 measured infrared and Raman lines of 41 crystals, half of the frequencies were within 1.6% and nine in ten within 7%, soft ones worst, but no intensity was compared with a measurement."}, "notes": ["By symmetry, the optical modes are 15Ag, seen in Raman spectra alone; and 18Au, seen in infrared spectra alone.", "Only a few kinds of bond are examined in naming a mode's motion, so it may also stretch others.", "The lines are at their harmonic, transverse frequencies. Stability away from Γ wasn't calculated. Intensities are areas, averaged over directions and for a mole of the formula as it's written. A relative one has the largest as 100, and is null where symmetry forbids the line. Only the main shares of the kinetic energy are given.", "The values leave out spin–orbit coupling.", "The remaining notes are on the crystal's structure and ground state.", "The gap of a halide in r²SCAN is typically 25 to 35% too narrow, by our tests."], "caution": "Some of these results are doubtful; see the notes after them.", "structure": {"cell": {"a": 5.021, "b": 5.444, "c": 6.663, "alpha": 72.8, "beta": 70.86, "gamma": 89.57}, "sites": [["Zn", "1a", 0, 0, 0], ["Zn", "1e", 0.5, 0.5, 0], ["Sn", "2i", 0.2309, 0.7327, 0.5659], ["F", "2i", 0.0203, 0.9731, 0.3089], ["F", "2i", 0.1816, 0.4533, 0.3058], ["F", "2i", 0.236, 0.3486, 0.88], ["F", "2i", 0.3481, 0.829, 0.8787]], "relaxed_in": "r²SCAN", "starting_structure": "a calculated one from the Alexandria database"}, "values": {"infrared_active_lines": 18, "strongest_line_cm-1": 391, "its_intensity_km_per_mol": 270, "total_intensity_km_per_mol": 1888, "highest_polar_longitudinal_frequency_cm-1": 503, "lines": [{"frequency_cm-1": 54, "symmetry": "Ag", "relative_intensity": null, "raman_active": true, "kinetic_energy": "Sn 95%"}, {"frequency_cm-1": 56, "symmetry": "Au", "relative_intensity": 81, "raman_active": false, "kinetic_energy": "Sn 48%, F 30%, Zn 22%", "motion": "stretches Sn–F"}, {"frequency_cm-1": 68, "symmetry": "Au", "relative_intensity": 37, "raman_active": false, "kinetic_energy": "Sn 38%, F 36%, Zn 26%"}, {"frequency_cm-1": 94, "symmetry": "Ag", "relative_intensity": null, "raman_active": true, "kinetic_energy": "F 68%, Sn 32%"}, {"frequency_cm-1": 117, "symmetry": "Au", "relative_intensity": 30, "raman_active": false, "kinetic_energy": "F 73%, Zn 25%"}, {"frequency_cm-1": 121, "symmetry": "Ag", "relative_intensity": null, "raman_active": true, "kinetic_energy": "Sn 67%, F 33%"}, {"frequency_cm-1": 123, "symmetry": "Au", "relative_intensity": 56, "raman_active": false, "kinetic_energy": "F 43%, Zn 29%, Sn 28%"}, {"frequency_cm-1": 131, "symmetry": "Ag", "relative_intensity": null, "raman_active": true, "kinetic_energy": "Sn 54%, F 46%"}, {"frequency_cm-1": 135, "symmetry": "Au", "relative_intensity": 3, "raman_active": false, "kinetic_energy": "Zn 52%, F 45%"}, {"frequency_cm-1": 140, "symmetry": "Ag", "relative_intensity": null, "raman_active": true, "kinetic_energy": "F 92%"}, {"frequency_cm-1": 167, "symmetry": "Ag", "relative_intensity": null, "raman_active": true, "kinetic_energy": "F 94%"}, {"frequency_cm-1": 171, "symmetry": "Au", "relative_intensity": 44, "raman_active": false, "kinetic_energy": "F 72%, Zn 26%"}, {"frequency_cm-1": 179, "symmetry": "Au", "relative_intensity": 11, "raman_active": false, "kinetic_energy": "F 56%, Zn 41%"}, {"frequency_cm-1": 192, "symmetry": "Au", "relative_intensity": 12, "raman_active": false, "kinetic_energy": "Zn 50%, F 48%"}, {"frequency_cm-1": 201, "symmetry": "Ag", "relative_intensity": null, "raman_active": true, "kinetic_energy": "F 90%"}, {"frequency_cm-1": 206, "symmetry": "Au", "relative_intensity": 36, "raman_active": false, "kinetic_energy": "Zn 70%, F 25%"}, {"frequency_cm-1": 214, "symmetry": "Ag", "relative_intensity": null, "raman_active": true, "kinetic_energy": "F 91%"}, {"frequency_cm-1": 225, "symmetry": "Au", "relative_intensity": 75, "raman_active": false, "kinetic_energy": "F 76%, Zn 19%"}, {"frequency_cm-1": 240, "symmetry": "Au", "relative_intensity": 24, "raman_active": false, "kinetic_energy": "F 61%, Zn 31%"}, {"frequency_cm-1": 247, "symmetry": "Ag", "relative_intensity": null, "raman_active": true, "kinetic_energy": "F 95%", "motion": "stretches Zn–F and Sn–F"}, {"frequency_cm-1": 254, "symmetry": "Au", "relative_intensity": 41, "raman_active": false, "kinetic_energy": "F 56%, Zn 41%", "motion": "stretches Zn–F"}, {"frequency_cm-1": 257, "symmetry": "Ag", "relative_intensity": null, "raman_active": true, "kinetic_energy": "F 98%"}, {"frequency_cm-1": 279, "symmetry": "Au", "relative_intensity": 47, "raman_active": false, "kinetic_energy": "F 61%, Zn 33%", "motion": "stretches Zn–F and Sn–F"}, {"frequency_cm-1": 283, "symmetry": "Ag", "relative_intensity": null, "raman_active": true, "kinetic_energy": "F 98%", "motion": "stretches Sn–F"}, {"frequency_cm-1": 292, "symmetry": "Ag", "relative_intensity": null, "raman_active": true, "kinetic_energy": "F 98%", "motion": "stretches Zn–F"}, {"frequency_cm-1": 305, "symmetry": "Au", "relative_intensity": 30, "raman_active": false, "kinetic_energy": "F 68%, Zn 31%", "motion": "stretches Zn–F"}, {"frequency_cm-1": 325, "symmetry": "Au", "relative_intensity": 14, "raman_active": false, "kinetic_energy": "F 92%", "motion": "stretches Zn–F and Sn–F"}, {"frequency_cm-1": 331, "symmetry": "Ag", "relative_intensity": null, "raman_active": true, "kinetic_energy": "F 96%", "motion": "stretches Zn–F and Sn–F"}, {"frequency_cm-1": 385, "symmetry": "Au", "relative_intensity": 35, "raman_active": false, "kinetic_energy": "F 91%", "motion": "stretches Zn–F"}, {"frequency_cm-1": 391, "symmetry": "Au", "relative_intensity": 100, "raman_active": false, "kinetic_energy": "F 91%", "motion": "stretches Sn–F"}, {"frequency_cm-1": 424, "symmetry": "Ag", "relative_intensity": null, "raman_active": true, "kinetic_energy": "F 95%", "motion": "stretches Sn–F and Zn–F"}, {"frequency_cm-1": 436, "symmetry": "Au", "relative_intensity": 24, "raman_active": false, "kinetic_energy": "F 88%", "motion": "stretches Zn–F"}, {"frequency_cm-1": 486, "symmetry": "Ag", "relative_intensity": null, "raman_active": true, "kinetic_energy": "F 100%", "motion": "stretches Zn–F"}]}, "ground_state": {"method": "r²SCAN", "program": "dft", "energy_above_hull_meV_per_atom": 19, "magnetic_order": "none"}, "notes_on_the_results": {"notes": ["The second strongest line, at 56 cm⁻¹, is 81% as strong as the strongest, so a small error could make them change places.", "The Born charges, as means over directions and each element's atoms, are 2.44 for Zn, 3.12 for Sn and −1.39 for F. A line's dipole needn't follow from the mean Born charges, since their principal values run from 1.93 to 2.86 for Zn and from −2.30 to −0.61 for F."]}, "run_times": {"this_property": ["r²SCAN DFPT Γ-point phonons, permittivity and Born charges with their ground state (12 atoms, 60 k-points, further k-points of its own for the field's response): 36 s on 16 vCPUs (AMD EPYC)."]}}